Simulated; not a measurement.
{"formula": "SrCdAsH", "space_group": "P6_3mc", "property": "phonon spectrum", "method": {"name": "harmonic phonons by finite displacements in r²SCAN", "program": "The DFT code for the forces and phonopy 4.13 for the interpolation, with our own scripts for the force constants and sums", "known_error": "In our tests of r²SCAN on insulators without moments, the highest optical frequency at Γ, without any longitudinal shift, was typically 1.3% from the measured one (91 crystals) and the entropy at 298 K 1.2% (62), with nine in ten within about 6 and 4%, but one soft polar mode was 30% too low."}, "notes": ["The force constants are from frozen waves at 8 distinct wavevectors, on a superlattice that is at least 17 Å across.", "The LO–TO splitting is from Born charges and ε∞ found by perturbation theory with r²SCAN.", "The sums over the modes are given whether or not the crystal survives to each temperature, and leave out anharmonicity and thermal expansion.", "An instability between the calculated wavevectors could be missed, as could a weak one to a uniform strain.", "The Debye temperature is that of a Debye spectrum with the same mean frequency, and can lie far from the usual one, which rests on the sound waves.", "The dispersion's lines are in the reciprocal axes of the conventional cell, and run from Γ up to the wave that doubles the primitive cell. A point with * is interpolated, which is least sure for the lowest branches, and can make a real mode imaginary. At ζ = 0 the longitudinal modes have their shift for that direction.", "The remaining notes are on the crystal's structure and ground state.", "The gap in r²SCAN is typically 20 to 30% too narrow, by our tests."], "structure": {"cell": {"a": 4.447, "c": 10.368}, "sites": [["Sr", "2b", "1/3", "2/3", 0], ["Cd", "2a", 0, 0, 0.2443], ["As", "2b", "1/3", "2/3", 0.321], ["H", "2a", 0, 0, 0.0629]], "relaxed_in": "r²SCAN", "starting_structure": "a calculated one from the Alexandria database"}, "values": {"has_imaginary_modes": false, "highest_frequency_cm-1": 1275, "optical_frequencies_at_gamma_cm-1": [58, 58, 86, 90, 90, 101, 101, 131, 133, 140, 159, 179, 179, 180, 180, 632, 632, 644, 644, 1184, 1275], "frequencies_at_zone_boundary_cm-1": {"A": [39, 39, 39, 39, 57, 57, 97, 97, 97, 97, 132, 132, 170, 170, 179, 179, 179, 179, 638, 638, 638, 638, 1273, 1273], "M": [60, 67, 68, 76, 87, 92, 96, 101, 101, 103, 137, 142, 145, 147, 183, 185, 193, 197, 638, 645, 652, 694, 1201, 1202], "L": [63, 63, 71, 71, 92, 92, 99, 99, 101, 101, 137, 137, 148, 148, 184, 184, 195, 195, 642, 642, 675, 675, 1202, 1202]}, "dispersion_cm-1": {"(ζ, 0, 0)": {"ζ = 0": [0, 0, 0, 58, 58, 86, 90, 90, 101, 102, 131, 133, 140, 159, 179, 180, 180, 209, 632, 644, 644, 687, 1184, 1275], "ζ = 1/8*": [27, 28, 46, 61, 64, 77, 90, 100, 101, 103, 130, 131, 140, 154, 179, 181, 185, 208, 633, 643, 645, 691, 1187, 1258], "ζ = 1/4": [46, 52, 66, 68, 70, 82, 91, 101, 102, 115, 125, 131, 142, 145, 181, 182, 191, 205, 633, 642, 647, 697, 1194, 1228], "ζ = 3/8*": [56, 64, 68, 72, 77, 88, 94, 102, 108, 114, 129, 135, 145, 145, 183, 184, 192, 201, 635, 646, 648, 697, 1199, 1209], "ζ = 1/2": [60, 67, 68, 76, 87, 92, 96, 101, 101, 103, 137, 142, 145, 147, 183, 185, 193, 197, 638, 645, 652, 694, 1201, 1202]}, "(ζ, ζ, 0)": {"ζ = 0": [0, 0, 0, 58, 58, 86, 90, 90, 101, 102, 131, 133, 140, 159, 179, 180, 180, 209, 632, 644, 644, 687, 1184, 1275], "ζ = 1/6*": [56, 59, 67, 69, 71, 84, 94, 101, 106, 119, 120, 130, 143, 143, 184, 185, 191, 202, 636, 643, 647, 695, 1196, 1221], "ζ = 1/4": [68, 70, 74, 78, 80, 85, 100, 100, 114, 118, 125, 129, 144, 144, 185, 188, 195, 198, 639, 648, 655, 687, 1199, 1203], "ζ = 1/3*": [73, 73, 76, 83, 84, 84, 99, 99, 115, 121, 127, 127, 144, 144, 184, 189, 197, 197, 644, 644, 673, 673, 1198, 1200], "ζ = 1/2": [60, 67, 68, 76, 87, 92, 96, 101, 101, 103, 137, 142, 145, 147, 183, 185, 193, 197, 638, 645, 652, 694, 1201, 1202]}, "(0, 0, ζ)": {"ζ = 0": [0, 0, 0, 58, 58, 86, 90, 90, 101, 101, 131, 133, 159, 177, 179, 179, 180, 180, 632, 632, 644, 644, 1270, 1275], "ζ = 1/8*": [10, 10, 15, 56, 56, 84, 91, 91, 101, 101, 131, 133, 160, 177, 179, 179, 180, 180, 633, 633, 644, 644, 1270, 1275], "ζ = 1/4*": [21, 21, 30, 52, 52, 78, 92, 92, 100, 100, 131, 133, 163, 176, 179, 179, 179, 179, 634, 634, 642, 642, 1271, 1274], "ζ = 3/8*": [30, 30, 44, 46, 46, 68, 95, 95, 98, 98, 132, 132, 167, 173, 179, 179, 179, 179, 636, 636, 640, 640, 1272, 1274], "ζ = 1/2": [39, 39, 39, 39, 57, 57, 97, 97, 97, 97, 132, 132, 170, 170, 179, 179, 179, 179, 638, 638, 638, 638, 1273, 1273]}}, "density_of_states": {"bin_width_cm-1": 100, "percent_of_modes": [32, 42, 1, 0, 0, 0, 17, 0, 0, 0, 0, 2, 7]}, "mean_frequency_cm-1": 299, "mean_frequency_by_element_cm-1": {"Sr": 107, "Cd": 102, "As": 151, "H": 836}, "debye_temperature_of_the_mean_frequency_K": 574, "widest_gap_cm-1": 486, "branch_groups": [{"branches": 18, "range_cm-1": [0, 209], "kinetic_energy_percent": {"As": 33, "Cd": 33, "Sr": 33}}, {"branches": 4, "range_cm-1": [632, 698], "kinetic_energy_percent": {"H": 100}}, {"branches": 2, "range_cm-1": [1184, 1275], "kinetic_energy_percent": {"H": 100}}], "zero_point_energy_meV_per_atom": 55.6, "vibrational_free_energy_meV_per_atom": {"50 K": 55, "100 K": 50, "200 K": 31, "298 K": 2, "600 K": -123, "1000 K": -345}, "vibrational_entropy_J_per_K_mol_atoms": {"50 K": 4.5, "100 K": 12.6, "200 K": 24.1, "298 K": 31.8, "600 K": 47.0, "1000 K": 59.1}, "isochoric_heat_capacity_J_per_K_mol_atoms": {"50 K": 8.4, "100 K": 14.6, "200 K": 18.3, "298 K": 20.3, "600 K": 23.0, "1000 K": 24.1}, "isochoric_specific_heat_at_298_K_J_per_g_K": 0.294, "mean_on_site_force_constant_N_per_m": {"Sr": 65, "Cd": 92, "As": 113, "H": 46}, "rms_displacement_along_one_axis_at_298_K_Å": {"Sr": 0.1, "Cd": 0.104, "As": 0.093, "H": 0.168}, "rms_displacement_along_one_axis_at_0_K_Å": {"Sr": 0.044, "Cd": 0.042, "As": 0.043, "H": 0.15}, "rms_displacement_by_axis_at_298_K_Å": {"Sr": {"c": 0.1, "perpendicular to c": 0.1}, "Cd": {"c": 0.105, "perpendicular to c": 0.103}, "As": {"c": 0.104, "perpendicular to c": 0.087}, "H": {"c": 0.143, "perpendicular to c": 0.179}}}, "ground_state": {"method": "r²SCAN", "program": "dft", "energy_above_hull_meV_per_atom": 0, "magnetic_order": "none"}, "notes_on_the_results": {"notes": ["The optical frequencies at Γ are without the shift of the longitudinal modes, which takes none above the highest.", "The zone's boundary is listed only where a wave doubles the cell. The softest mode there has 46% of its kinetic energy on Cd, 27% on As and 27% on Sr, and moves the atoms mostly perpendicular to c."]}, "run_times": {"this_property": ["r²SCAN single point, 9 runs (8 atoms, 192 k-points): 23 to 64 s each on 4 vCPUs (Intel Xeon), summing to 8.8 min.", "r²SCAN single point, 51 runs: from 9 s (16 atoms, 96 k-points) to 90 s (32 atoms, 48 k-points) on 16 vCPUs, summing to 25 min.", "r²SCAN DFPT permittivity and Born charges with their ground state (8 atoms, 108 k-points, 256-point k-mesh for the density and further k-points of its own for the field's response): 3.1 min on 4 vCPUs (Intel Xeon).", "phonopy, phonon spectrum and thermal properties from given force constants (8 atoms): 2 s on 4 vCPUs (Intel Xeon).", "phonopy, phonon density of states from given force constants (8 atoms): 1 s on 4 vCPUs (Intel Xeon).", "phonopy, phonon dispersion from given force constants (8 atoms): 1 s on 4 vCPUs (Intel Xeon).", "Together these used 7.5 vCPU-hours."]}}